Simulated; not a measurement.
{"formula": "LiCuZn6", "space_group": "Pmm2", "property": "orbital make-up of the electronic states", "method": {"name": "r²SCAN, with Löwdin's projections of the states", "program": "our DFT code", "known_error": "In our tests on 61 crystals, our DFT code and VASP agreed within 0.05 eV on a centre and 1 point on a share nine times in ten, but another choice of orbitals often changes a share by 10 to 60% of itself, and typically moves a centre by 0.1 eV, or by 0.3 for an early metal's d and 0.7 for a metal's p."}, "notes": ["Our DFT code projects the states on free atoms' orbitals, made orthogonal by Löwdin's method, and our own script averages over energy, so counts and shares are approximate.", "A shell's centre is the mean energy of the middle 80% of its filled states, over all its element's atoms, and its marks are the means around their 10% and 90% points. Its count includes its share of the bonds, so a formally empty shell has one too.", "In our tests against measurement (in arXiv:1505.05245 and arXiv:2007.11150), r²SCAN put the d states of Zn and Cd 1.6 to 3.2 eV too high.", "Energies are from the Fermi level, and states are counted down to −12 eV, or −17 for Zn 3d. A shell may have gaps between its marks, so its centre is a mean and needn't be a level. Weight in a distant band can pull a mark far out, and the centre too.", "Densities of states are of both spins, and are converged to about 5%, except beside narrow peaks and in dips. Those at the Fermi level are averaged over about 0.1 eV, so beside a steep edge they take in its tail."], "caution": "Some of these results are doubtful; see the notes after them.", "structure": {"cell": {"a": 4.254, "b": 5.409, "c": 4.667}, "sites": [["Li", "1a", 0, 0, 0], ["Cu", "1d", 0.5, 0.5, 0.323], ["Zn", "1b", 0, 0.5, 0.003], ["Zn", "1c", 0.5, 0, 0.3415], ["Zn", "2g", 0, 0.2549, 0.5005], ["Zn", "2h", 0.5, 0.2531, 0.8377]], "relaxed_in": "r²SCAN", "starting_structure": "a calculated one from the Open Quantum Materials Database"}, "values": {"filled_shells": {"Cu 3d": {"electrons_per_atom": 9.8, "centre_eV": -3.42, "lower_mark_eV": -4.3, "upper_mark_eV": -2.5}, "Zn 3d": {"electrons_per_atom": 10.0, "centre_eV": -7.79, "lower_mark_eV": -8.4, "upper_mark_eV": -7.2}}, "states_at_the_fermi_level_per_eV_per_atom": 0.21, "mean_states_per_eV_per_atom_in_ranges_from_the_fermi_level": {"−1.5 to 0 eV": 0.28, "−0.3 to 0 eV": 0.23, "0 to 0.3 eV": 0.21, "0 to 1.5 eV": 0.18}, "shares_at_the_fermi_level_percent": {"Cu 3d": 4, "Zn 3d": 2, "the rest": 94}, "states_at_the_fermi_level_per_eV_per_atom_of_its_element": {"Cu 3d": 0.063, "Zn 3d": 0.005}}, "ground_state": {"method": "r²SCAN", "program": "our DFT code", "energy_above_hull_meV_per_atom": 16, "magnetic_order": "none"}, "notes_on_the_results": {"notes": ["Within 1.5 eV of the Fermi level the density of states, per eV and atom and averaged over about 0.1 eV, is highest (0.33) at −1.25 eV. Within 1.5 eV of the Fermi level it is lowest (0.15) at +1.05 eV.", "The rest of the states lies in shells that aren't named, such as most elements' outer s, or in no orbital, as between the atoms. At the Fermi level it is so large that the named shells are a poor description. Most metals' empty p shells aren't projected on, so their neighbours' counts and shares take in part of that weight."]}, "run_times": {"this_property": ["Our DFT code, r²SCAN single point with density of states (8 atoms, 448 k-points, 2,688-point k-mesh for the density of states): 29 s on 16 vCPUs (Intel Xeon)."]}}